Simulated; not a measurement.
{"formula": "Fr2KEuF6", "space_group": "Fm-3m", "property": "relaxed structure and formation energy", "method": {"name": "r²SCAN", "program": "dft", "known_error": "On oxides and halides in our tests, it missed measured formation enthalpies by 0.07 eV per atom and volumes by 1% on average."}, "notes": ["DFT took every step of the relaxation. No distortion of lower symmetry was looked for, except any that an order of spins or orbitals brings, so the crystal may be unstable against one.", "The values with spin–orbit coupling rest on a further run, with no atom moved and the spins started along c. All the others leave it out.", "The hull is built from a list of measured and predicted phases of these elements, in the same method. Most of those were relaxed by a learned potential and then loosely by DFT, which in a few left the potential's cell as it was.", "Our list of phases has no other structure of this formula, so none was compared.", "Nearly all the compounds of Fr from which the hull is built are copies of like elements' compounds, so a missing competing phase is likelier than usual.", "r²SCAN puts Eu's filled 4f levels too high, which narrows the gap of a compound of divalent Eu or closes it, and its volume can be 5% too small. It also binds trivalent Eu too weakly, by about 0.6 eV for each Eu atom beyond its usual error, in our test against measurement.", "Francium has no stable isotope, so this crystal is radioactive.", "Beside the open 4f shell of trivalent Ce, Eu or Yb, the gap in r²SCAN usually opens at the 4f levels, and was 4 to 8 times too narrow in our tests on five oxides.", "With spin–orbit coupling a gap in r²SCAN is usually too narrow, so it needn't be nearer the real one than the gap without.", "r²SCAN can choose the wrong magnetic order, or give one to a crystal that really has none."], "caution": "Some of these results are doubtful; see the notes after them.", "values": {"formation_energy_eV_per_atom": -3.356, "energy_above_hull_meV_per_atom": 0, "band_gap_eV": 0.97, "gap_is_direct": false, "least_direct_gap_eV": 1.0, "density_g_per_cm3": 5.65, "volume_Å3_per_atom": 22.08, "magnetic_order": "ferromagnetic", "kind_of_order_is_decided_in_this_method": false, "net_moment_μB_per_formula_unit": 6.0, "formation_energy_with_spin_orbit_eV_per_atom": -3.363, "band_gap_with_spin_orbit_eV": 0.86, "dimensions_of_bonding": 3, "is_polar": false, "nearest_neighbours_Å": {"Eu–F": 2.22, "K–F": 2.57, "Fr–F": 3.4}, "neighbours": {"Fr": "12 F at 3.40 Å [FrF₁₂ cuboctahedron]", "K": "6 F at 2.57 Å [KF₆ octahedron]", "Eu": "6 F at 2.22 Å [EuF₆ octahedron]", "F": "1 Eu at 2.22 Å, 1 K at 2.57 Å and 4 Fr at 3.40 Å"}, "lowest_mixture_of_other_formulas": [{"formula": "KEuF4", "space_group": "Pnma", "share_of_atoms": 0.6, "formation_energy_eV_per_atom": -3.7, "structure_is_from": "the Materials Project"}, {"formula": "FrF", "space_group": "Fm-3m", "share_of_atoms": 0.4, "formation_energy_eV_per_atom": -2.761, "structure_is_by_analogy": true}], "energy_above_that_mixture_meV_per_atom": -32}, "structure": {"cell": {"a": 9.594}, "sites": [["Fr", "8c", 0.25, 0.25, 0.25], ["K", "4a", 0, 0, 0], ["Eu", "4b", 0.5, 0.5, 0.5], ["F", "24e", 0.2681, 0, 0]], "relaxed_in": "r²SCAN", "before_relaxation": {"source": "a guess, made by putting other elements into another crystal's structure, with its cell estimated from like compounds, by learned potentials and a fit to DFT's volumes", "space_group": "Fm-3m", "cell": {"a": 9.658}, "sites": [["Fr", "8c", 0.25, 0.25, 0.25], ["K", "4a", 0, 0, 0], ["Eu", "4b", 0.5, 0.5, 0.5], ["F", "24e", 0.2665, 0, 0]]}}, "notes_on_the_results": {"notes": ["The lowest orders that were compared lie within 1 meV per magnetic atom of each other, so in this method the crystal would order only below about 10 K, if at all, unless other pairs of spins couple more strongly.", "The formation energy is relative to bcc Fr (a calculated form, as the solid has never been made), bcc K, distorted bcc Eu (antiferromagnetic in r²SCAN) and F₂ molecules.", "The relaxed crystal is itself among the listed phases, one built by analogy with a form of Cs₂KPrF₆.", "Its Eu has a moment of about 6 μB, which marks it as trivalent, or nearly so. The real trivalent ion has no moment in its ground state, since its orbital moment, which is left out here, cancels its spin. r²SCAN also puts its one empty majority-spin 4f level at or just above the Fermi level, which closes any real gap or makes it far too narrow.", "The magnetic order is undecided, since the lowest states are too close to rank with confidence.", "A distortion to a lower symmetry strains the crystal by up to 0.4% and shifts atoms by up to 0.03 Å, which is averaged out in the structure that is given.", "The band gap is indirect, from Γ to L. Both edges of the gap belong to the majority spin. The least direct gap within one spin lies at L."]}, "run_times": {"relaxation_and_ground_state": ["r²SCAN single point, 14 runs (spin-polarised): from 13 s (10 atoms, 4×4×4 k-mesh) to 80 s (20 atoms, 64 k-points, light settings) on 4 vCPUs, summing to 7.1 min.", "r²SCAN single point, 5 runs (20 atoms, spin-polarised): from 10 s (64 k-points, light settings) to 89 s (216 k-points) on 16 vCPUs, summing to 3.2 min.", "r²SCAN relaxation, 3 runs (spin-polarised): from 22 s (10 atoms, 6×6×6 k-mesh, 5 steps) to 2.9 min (20 atoms, 96 k-points, 4 steps) on 16 vCPUs, summing to 4.2 min.", "r²SCAN single point with band energies (10 atoms, 6×6×6 k-mesh, bands at 66 k-points, spin-polarised): 17 s on 16 vCPUs (AMD EPYC).", "r²SCAN single point with band energies, 2 runs (10 atoms, spin-polarised): 38 s (6×6×6 k-mesh, bands at 14 k-points) and 53 s (4×4×4 k-mesh, bands at 11 k-points) on 4 vCPUs.", "r²SCAN+SOC single point with band energies, 2 runs (10 atoms, 4×4×4 k-mesh): 83 s (bands at 11 k-points) and 2.4 min (with a search for the band edges over many further k-points) on 16 vCPUs (AMD EPYC).", "Together these used 3.6 vCPU-hours."]}}